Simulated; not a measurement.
{"formula": "NaDyS2", "space_group": "R-3m", "property": "phonon spectrum", "method": {"name": "harmonic phonons by finite displacements in r²SCAN", "program": "Our DFT code for the forces and phonopy 4.13 for the interpolation, with our own scripts for the force constants and sums", "known_error": "In our tests of r²SCAN on insulators without moments, the highest optical frequency at Γ, without any longitudinal shift, was typically 1.3% from the measured one (91 crystals) and the entropy at 298 K 1.2% (62), with nine in ten within about 6 and 4%, but one soft polar mode was 30% too low."}, "notes": ["The force constants are from frozen waves at 8 distinct wavevectors, on a superlattice that is at least 15 Å across.", "The LO–TO splitting is from Born charges and ε∞ found by perturbation theory in our DFT code with r²SCAN.", "The optical frequencies at Γ are without the shift of the longitudinal modes.", "The sums over the modes are given whether or not the crystal survives to each temperature, and leave out anharmonicity and thermal expansion.", "The sums also lack the part of the 4f electrons that are held in the core.", "An instability between the calculated wavevectors could be missed, as could a weak one to a uniform strain.", "The Debye temperature is that of a Debye spectrum with the same mean frequency, and can lie far from the usual one, which rests on the sound waves.", "The dispersion's lines are in the reciprocal axes of the conventional cell, and run from Γ up to the wave that doubles the primitive cell. A point with * is interpolated, which is least sure for the lowest branches, and can make a real mode imaginary. At ζ = 0 the longitudinal modes have their shift for that direction.", "Wavevectors q are in the reciprocal axes of the conventional cell.", "Our tests of these vibrations against measurement had no crystal with a partly filled 4f shell in the core.", "The remaining notes are on the crystal's structure and ground state.", "Dy is calculated as trivalent, with its 4f electrons held in the core, so their moment and levels are left out. Its PAW file is pslibrary's, regenerated with an added f projector that was set by agreement with VASP.", "The gap in r²SCAN is usually too narrow, but the 4f levels that are left out, above all Pr's and Tb's, can really lie inside a wide gap, and make the real one narrower still."], "caution": "The crystal's structure or ground state is in some doubt; see the notes after the results.", "structure": {"cell": {"a": 3.969, "c": 19.847}, "sites": [["Na", "3a", 0, 0, 0], ["Dy", "3b", 0, 0, 0.5], ["S", "6c", 0, 0, 0.2427]], "relaxed_in": "r²SCAN", "starting_structure": "a calculated one from the Materials Project"}, "values": {"has_imaginary_modes": false, "highest_frequency_cm-1": 312, "optical_frequencies_at_gamma_cm-1": [120, 120, 184, 187, 187, 220, 220, 242, 281], "highest_longitudinal_frequency_at_gamma_cm-1": 312, "frequencies_at_zone_boundary_cm-1": {"q = (0, 0, 3/2)": [41, 41, 69, 117, 117, 180, 180, 189, 224, 224, 297, 298], "q = (0, 1/2, 1)": [72, 83, 120, 128, 158, 188, 212, 216, 218, 230, 255, 289], "q = (1/2, 0, 1/2)": [80, 84, 128, 141, 159, 167, 205, 223, 233, 234, 246, 288]}, "dispersion_cm-1": {"(ζ, 0, 0)": {"ζ = 0": [0, 0, 0, 120, 121, 184, 187, 220, 220, 242, 281, 312], "ζ = 3/8*": [77, 80, 126, 127, 161, 165, 201, 217, 225, 246, 252, 293], "ζ = 3/4": [57, 64, 98, 124, 149, 176, 200, 217, 219, 240, 270, 285], "ζ = 9/8*": [49, 53, 68, 118, 127, 181, 185, 218, 220, 224, 284, 299], "ζ = 3/2": [72, 83, 120, 128, 158, 188, 212, 216, 218, 230, 255, 289]}, "(ζ, ζ, 0)": {"ζ = 0": [0, 0, 0, 120, 121, 184, 187, 220, 220, 242, 281, 312], "ζ = 1/6*": [64, 75, 109, 130, 145, 169, 204, 216, 224, 244, 262, 296], "ζ = 1/4": [78, 99, 120, 141, 160, 166, 213, 222, 234, 245, 245, 283], "ζ = 1/3*": [77, 118, 118, 157, 159, 160, 218, 223, 227, 246, 248, 279], "ζ = 1/2": [72, 83, 120, 128, 158, 188, 212, 216, 218, 230, 255, 289]}, "(0, 0, ζ)": {"ζ = 0": [0, 0, 0, 120, 120, 187, 187, 212, 220, 220, 281, 306], "ζ = 3/8*": [16, 16, 25, 120, 120, 186, 186, 208, 221, 221, 283, 306], "ζ = 3/4*": [29, 29, 47, 118, 118, 184, 184, 200, 222, 222, 288, 304], "ζ = 9/8*": [38, 38, 63, 118, 118, 181, 181, 192, 224, 224, 293, 301], "ζ = 3/2": [41, 41, 69, 117, 117, 180, 180, 189, 224, 224, 297, 298]}}, "density_of_states": {"bin_width_cm-1": 20, "percent_of_modes": [0, 1, 3, 10, 5, 5, 11, 7, 8, 3, 12, 16, 8, 3, 8, 1]}, "mean_frequency_cm-1": 179, "mean_frequency_by_element_cm-1": {"Na": 152, "Dy": 108, "S": 228}, "debye_temperature_of_the_mean_frequency_K": 343, "widest_gap_cm-1": 0, "zero_point_energy_meV_per_atom": 33.3, "vibrational_free_energy_meV_per_atom": {"50 K": 33, "100 K": 29, "200 K": 12, "298 K": -16, "600 K": -145, "1000 K": -376}, "vibrational_entropy_J_per_K_mol_atoms": {"50 K": 2.9, "100 K": 10.1, "200 K": 23.0, "298 K": 31.9, "600 K": 48.7, "1000 K": 61.3}, "isochoric_heat_capacity_J_per_K_mol_atoms": {"50 K": 6.2, "100 K": 14.8, "200 K": 21.5, "298 K": 23.3, "600 K": 24.5, "1000 K": 24.8}, "isochoric_specific_heat_at_298_K_J_per_g_K": 0.373, "mean_on_site_force_constant_N_per_m": {"Na": 32, "Dy": 143, "S": 102}, "rms_displacement_along_one_axis_at_298_K_Å": {"Na": 0.13, "Dy": 0.085, "S": 0.089}, "rms_displacement_along_one_axis_at_0_K_Å": {"Na": 0.071, "Dy": 0.034, "S": 0.051}, "rms_displacement_by_axis_at_298_K_Å": {"Na": {"c": 0.121, "perpendicular to c": 0.134}, "Dy": {"c": 0.097, "perpendicular to c": 0.078}, "S": {"c": 0.092, "perpendicular to c": 0.087}}}, "ground_state": {"method": "r²SCAN", "program": "our DFT code", "energy_above_hull_meV_per_atom": 0, "magnetic_order_without_4f_moments": "none"}, "notes_on_the_results": {"notes": ["The zone's boundary is listed only where a wave doubles the cell. The softest mode there has 80% of its kinetic energy on Dy and 20% on S, and moves the atoms mostly perpendicular to c. Dy moves furthest.", "The spectrum has no gap wider than 6 cm⁻¹.", "The remaining notes are on the crystal's structure and ground state.", "Learned potentials relaxed some other structures of this formula and put them higher, and DFT didn't calculate them, so one may still be lower."]}, "run_times": {"this_property": ["Our DFT code, r²SCAN single point, 19 runs: from 7 s (4 atoms, 256 k-points) to 31 s (8 atoms, 128 k-points) on 4 vCPUs (AMD EPYC), summing to 6.7 min.", "Our DFT code, r²SCAN single point, 15 runs (16 atoms, 64 k-points): 12 to 17 s each on 16 vCPUs (AMD EPYC), summing to 3.4 min.", "Our DFT code, r²SCAN DFPT permittivity and Born charges with their ground state (4 atoms, 108 k-points, 256-point k-mesh for the field's response in a reduced basis, 400-point k-mesh for the sum of the electric susceptibility): 66 s on 4 vCPUs (AMD EPYC).", "phonopy, phonon spectrum and thermal properties from given force constants (4 atoms): 2 s on 4 vCPUs (Intel Xeon).", "phonopy, phonon density of states from given force constants (4 atoms): 2 s on 4 vCPUs (Intel Xeon).", "phonopy, phonon dispersion from given force constants (4 atoms): 2 s on 4 vCPUs (Intel Xeon).", "Together these used 87 vCPU-minutes."]}}